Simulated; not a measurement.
{"formula": "CsNaCoI4", "space_group": "P2_1/m", "property": "magnetic ground state among collinear orders", "method": {"name": "r²SCAN+U+rVV10 (U = 2.3 eV on Co)", "program": "dft", "known_error": "On oxides and halides with a U in our tests, it told rightly whether a magnet has a net moment or is an antiferromagnet in 158 of 184, missed measured ordered moments by 0.3 μB on average, and gave an order to 10 of 11 that really have none. Its competing phases and elements may have used any of our builds. Put on one zero, their energies agreed within 0.13 meV per atom in nine of ten, but about one magnetic run in fifty ended in another state."}, "notes": ["The moments are spins alone, and a site's is that within a sphere whose radius is about 0.4 of its atom's shortest bond.", "A label such as I1 counts that element's sites, in the structure's order.", "The values with spin–orbit coupling rest on a further run, with no atom moved and the spins started along c. All the others leave it out.", "In our tests on five chlorides and bromides, the gap in r²SCAN with a U was up to 1.5 eV too narrow.", "With spin–orbit coupling a gap in r²SCAN+U+rVV10 is usually too narrow, so it needn't be nearer the real one than the gap without."], "caution": "Some of these results are doubtful; see the notes after them.", "structure": {"cell": {"a": 7.282, "b": 8.051, "c": 10.192, "beta": 109.36}, "sites": [["Cs", "2e", 0.2387, 0.25, 0.0614], ["Na", "2e", 0.2222, 0.25, 0.5545], ["Co", "2e", 0.7974, 0.25, 0.6805], ["I", "2e", 0.5545, 0.25, 0.4296], ["I", "2e", 0.6225, 0.25, 0.867], ["I", "4f", 0.0307, -0.005, 0.7185]], "relaxed_in": "r²SCAN+U+rVV10 (U = 2.3 eV on Co)", "starting_structure": "a calculated one from the Alexandria database"}, "values": {"magnetic_order": "antiferromagnetic", "kind_of_order_is_decided_in_this_method": true, "net_moment_μB_per_formula_unit": 0.0, "site_moments_μB": {"Co": [2.58, -2.58], "I1": [0.04, -0.04], "I2": [0.03, -0.03], "I3": [0.04, -0.04]}, "with_spin_orbit": {"sizes_of_spin_moments_μB": {"Co": 2.57}}, "without_it_on_the_same_k_points": {"sizes_of_spin_moments_μB": {"Co": 2.58}}, "list_of_orders": [{"order": "the ground state's order (spins opposed in half of the Co–Co pairs at 6.16 Å, half at 6.76 Å, all at 7.28 Å and half at 7.39 Å)", "energy_meV_per_magnetic_atom": -2.2}, {"order": "spins opposed in half of the Co–Co pairs at 6.16 Å, half at 6.76 Å, none at 7.28 Å and half at 7.39 Å", "energy_meV_per_magnetic_atom": -2.1}, {"order": "spins opposed in none of the Co–Co pairs at 6.16 Å, all at 6.76 Å, all at 7.28 Å and all at 7.39 Å", "energy_meV_per_magnetic_atom": -1.2}, {"order": "spins opposed in all of the Co–Co pairs at 6.16 Å, all at 6.76 Å, none at 7.28 Å and all at 7.39 Å", "energy_meV_per_magnetic_atom": -1.1}, {"order": "parallel spins", "energy_meV_per_magnetic_atom": 0}]}, "ground_state": {"method": "r²SCAN+U+rVV10", "program": "dft", "energy_above_hull_meV_per_atom": 20}, "notes_on_the_results": {"notes": ["By their coarse meshes of k-points, the list's energies can be several meV off.", "Spins are opposed in half of the Co–Co pairs at 6.16 Å and in half at 6.76 Å. The spins form alternating (110) layers, 5.2 Å apart. With its spins parallel, the net moment is 3.00 μB per formula unit, which counts the spin outside the spheres too.", "This is the lowest state found from 11 collinear starts. The list's distances and energies, per Co, are from rougher runs with fewer k-points, on the structure relaxed from parallel spins. With the full k-points, and relaxed only where that promised a gain, this state lies 2.2 meV per Co below parallel spins. Relaxing this order promised next to no gain, so its structure is the one to which the parallel start relaxed. The list leaves out further states, from −0.9 up.", "The electrons with a U may settle in several states, and this is the lowest that a search found in this cell.", "The ground state's band edges weren't searched for again with spin–orbit coupling, so its gap with that may be too wide."]}}